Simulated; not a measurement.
{"formula": "Zr6ZnGa2", "space_group": "P-62m", "property": "relaxed structure and formation energy", "method": {"name": "r²SCAN", "program": "dft", "known_error": "On alloys and other crystals with few anions or none in our tests, it missed measured formation enthalpies by 0.05 eV per atom and volumes by 1.5% on average. Its competing phases and elements may have used any of our builds. Put on one zero, their energies agreed within 0.13 meV per atom in nine of ten, but about one magnetic run in fifty ended in another state."}, "notes": ["A learned potential took the relaxation's first steps, and DFT finished it. No distortion of lower symmetry was looked for, except any that an order of spins or orbitals brings, so the crystal may be unstable against one.", "The hull is built from a list of measured and predicted phases of these elements, in the same method. Most of those were relaxed by a learned potential and then loosely by DFT, which in a few left the potential's cell as it was.", "In our tests the cohesive energies of 22 transition metals missed by 0.4 eV per atom on average, and a compound carries its elements' errors in proportion.", "The states at the Fermi level are averaged over about 0.1 eV.", "A label such as Zr1 counts that element's sites, in the structure's order.", "The formation energy is relative to ω-Zr (lower in r²SCAN than its usual form), hcp Zn and α-Ga.", "Our list of phases has no other structure of this formula, so none was compared."], "caution": "Some of these results are doubtful; see the notes after them.", "values": {"formation_energy_eV_per_atom": -0.371, "energy_above_hull_meV_per_atom": 54, "cohesive_energy_eV_per_atom": 4.96, "band_gap_eV": 0.0, "states_at_fermi_level_per_eV_per_atom": 1.07, "unenhanced_sommerfeld_coefficient_mJ_per_K2_per_mol_of_atoms": 2.53, "density_g_per_cm3": 6.76, "volume_Å3_per_atom": 20.54, "magnetic_order": "antiferromagnetic", "kind_of_order_is_decided_in_this_method": true, "net_moment_μB_per_formula_unit": 0.0, "dimensions_of_bonding": 3, "is_polar": false, "nearest_neighbours_Å": {"Zr–Zn": 2.73, "Zr–Ga": 2.83}, "neighbours": {"Zr1": "4 Ga at 2.96 Å, 1 Zn at 3.07 Å and 8 Zr (2 at 3.13, 4 at 3.27 and 2 at 3.68 Å)", "Zr2": "2 Zn at 2.73 Å, 2 Ga at 2.83 Å and 10 Zr at 3.13 to 3.68 Å", "Zn": "9 Zr (6 at 2.73 and 3 at 3.07 Å)", "Ga": "9 Zr (3 at 2.83 and 6 at 2.96 Å)"}, "shortest_distances_of_other_pairs_Å": {"Zn–Zn": 3.68, "Ga–Ga": 3.68}, "lowest_mixture_of_other_formulas": [{"formula": "Zr2Ga", "space_group": "I4/mcm", "share_of_atoms": 0.667, "formation_energy_eV_per_atom": -0.53, "structure_is_from": "the Materials Project"}, {"formula": "ZrZn", "space_group": "Pm-3m", "share_of_atoms": 0.222, "formation_energy_eV_per_atom": -0.322, "structure_is_from": "the Materials Project"}, {"formula": "Zr", "share_of_atoms": 0.111}], "energy_above_that_mixture_meV_per_atom": 54}, "structure": {"cell": {"a": 7.612, "c": 3.683}, "sites": [["Zr", "3f", 0.4029, 0, 0], ["Zr", "3g", 0.7348, 0, 0.5], ["Zn", "1a", 0, 0, 0], ["Ga", "2d", "1/3", "2/3", 0.5]], "relaxed_in": "r²SCAN", "before_relaxation": {"source": "a calculated one from the Alexandria database", "space_group": "P-62m", "cell": {"a": 7.663, "c": 3.664}, "sites": [["Zr", "3f", 0.4015, 0, 0], ["Zr", "3g", 0.7325, 0, 0.5], ["Zn", "1a", 0, 0, 0], ["Ga", "2d", "1/3", "2/3", 0.5]]}}, "notes_on_the_results": {"notes": ["DFT often gives a metal weak moments that the real one lacks, so this one's may not be real."]}, "run_times": {"relaxation_and_ground_state": ["The learned potential PET-MAD, first guess at the structure, which DFT may not use (9 atoms): 11 s on 4 vCPUs (AMD EPYC).", "r²SCAN single point, 8 runs (9 atoms): from 10 s (250 k-points, light settings) to 41 s (250 k-points, spin-polarised, light settings) on 4 vCPUs (AMD EPYC), summing to 3.1 min.", "r²SCAN single point, 4 runs (18 atoms, spin-polarised): from 19 s (5×5×5 k-mesh, light settings) to 85 s (7×7×7 k-mesh) on 16 vCPUs (AMD EPYC), summing to 2.9 min.", "r²SCAN relaxation, 3 runs (9 atoms, spin-polarised): from 23 s (250 k-points, 4 steps) to 47 s (275 k-points, 7 steps) on 16 vCPUs (AMD EPYC), summing to 96 s.", "r²SCAN single point with band energies (18 atoms, 7×7×7 k-mesh, bands at 159 k-points, spin-polarised): 2.0 min on 16 vCPUs (AMD EPYC).", "Together these used 1.9 vCPU-hours."]}}